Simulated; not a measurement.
{"formula": "LiInSe2", "space_group": "I-42d", "property": "lattice thermal conductivity", "of": {"temperature_K": 600}, "method": {"name": "the phonons' Boltzmann equation with three-phonon, four-phonon and isotope scattering, and wave-like tunnelling between branches, on forces from r²SCAN+rVV10", "program": "The DFT code, phono3py 4.13 and FourPhonon 1.3, with our own scripts for the force constants", "known_error": "In our tests near 300 K, some in PBEsol, crystals that were too anharmonic for this method or had imaginary modes came out at 0.3 to 4 times the measured value."}, "notes": ["The crystal is taken as perfectly ordered, and any mixing of its elements on one kind of site, as in a solid solution, would usually lower the conductivity, and greatly if their masses differ widely.", "Wavevectors q are in the reciprocal axes of the conventional cell.", "The remaining notes are on the crystal's structure and ground state.", "The gap in r²SCAN+rVV10 is typically 20 to 30% too narrow, by our tests."], "caution": "Some of these results are doubtful; see the notes after them.", "values": {"conductivity_W_per_m_K": null}, "structure": {"cell": {"a": 5.948, "c": 11.687}, "sites": [["Li", "4a", 0, 0, 0], ["In", "4b", 0, 0, 0.5], ["Se", "8d", 0.241, 0.25, 0.125]], "relaxed_in": "r²SCAN+rVV10", "starting_structure": "a calculated one from the Materials Project"}, "ground_state": {"method": "r²SCAN+rVV10", "program": "dft", "energy_above_hull_meV_per_atom": 0, "magnetic_order": "none"}, "notes_on_the_results": {"notes": ["The conductivity isn't settled, since in displacements as large as thermal motion's at 600 K the cubic forces are 32.4% of the harmonic ones, and we trust force constants of the lattice at rest only up to 30%. Its phonons' widths are on average 3.8% of their frequencies. The fitted force constants give no imaginary phonon.", "The solution itself came to 2.81 W/(m K), as a mean over directions. That and the figures below may be far off, and count as no values. In our tests, crystals that were too anharmonic mostly came out at 0.4 to 0.9 times their measured conductivities, but CuI at 4 times. The force constants were fitted to the forces in 140 randomly displaced supercells, with Born charges found by perturbation theory with r²SCAN.", "By direction, the solution came to 2.54 W/(m K) in the plane of a and b, and 3.35 along c.", "The heat capacity is 1.57 MJ/(m³ K). In displacements as large as classical thermal motion's, the cubic forces are 32% of the harmonic ones. The strongest bonds set that figure, which says little of a loosely held atom. Over all the modes, most of which carry little heat, the phonons' widths are on average 3.8% of their frequencies, and would be 1.0% without four-phonon scattering. Four-phonon collisions make 30% of the scattering of those that carry the heat.", "Half of the heat is carried by phonons below 31 cm⁻¹, and nine tenths below 71, in a spectrum that reaches 369 and whose widest gap runs from 228 to 332. Half is carried by free paths of over 44 nm, in modes that hold 0.99% of the heat capacity. Half is carried by phonons that are faster than 1.7 km/s, and half by those that live longer than 25 ps. These medians follow whichever modes still carry the heat, so more scattering can raise them.", "By frequency, in steps of 10 cm⁻¹ from zero, the shares of the heat are 3, 24, 22, 22, 10, 5, 4, 4 and 2%, with 4% above 90. By branch, counted from the lowest at each wavevector, the first 6 carry 29, 33, 21, 4, 2 and 3%, and the other 18 together 9%.", "These are the 8 modes with the largest shares of the heat on this mesh of 1,210 wavevectors, each with its number of equivalent wavevectors, its frequency, speed and lifetime, and their joint share: branch 2 at q = (1/11, 0, 0), ×4, 11 cm⁻¹, 2.1 km/s, 220 ps, 4.3%; branch 3 at q = (1/11, 0, 0), ×4, 16 cm⁻¹, 3.1 km/s, 78 ps, 3.2%; branch 3 at q = (1/11, 0, 1/5), ×8, 28 cm⁻¹, 3.4 km/s, 32 ps, 2.9%; branch 2 at q = (1/11, 0, 1/5), ×8, 17 cm⁻¹, 2.1 km/s, 69 ps, 2.6%; branch 1 at q = (0, 0, 1/5), ×2, 12 cm⁻¹, 2.1 km/s, 180 ps, 2.0%; branch 2 at q = (0, 0, 1/5), ×2, 12 cm⁻¹, 2.1 km/s, 180 ps, 2.0%; branch 1 at q = (1/11, 0, 0), ×4, 9 cm⁻¹, 1.8 km/s, 150 ps, 1.9%; branch 3 at q = (1/11, 1/11, 1/5), ×8, 35 cm⁻¹, 3.3 km/s, 25 ps, 1.9%. The modes nearest Γ also stand for the longer waves that the mesh misses, so their shares, and those of the lowest frequencies, depend on the mesh. The four-phonon rates are sampled at random, so the lifetime and share of a mode that is scattered mostly that way can be far off.", "It would be 51% higher without four-phonon scattering, 1% higher with one isotope of each element, and 1% lower by relaxation times, which treat every collision as resisting the flow. Tunnelling between modes gives 4% of it, or 0.11 W/(m K), which is left out of the shares of the heat above. Our own correction for the longest sound waves, which phono3py's mesh samples poorly, gives 11% of the conductivity. In grains of 100 nm, whose walls scatter every phonon, it is 1.79 W/(m K), or 64% as much. That includes 0.11 W/(m K) of tunnelling, which was calculated again with the walls' scattering added to the modes' widths. Of the heat in those grains, tunnelling aside, half is carried below 37 cm⁻¹ and nine tenths below 79, and the lowest three branches carry 74%. With tunnelling, the conductivity within such a grain is 1.64 W/(m K) along a, 1.64 along b and 2.08 along c. Tunnelling isn't calculated again for the mean values without four-phonon scattering and with one isotope of each element, but is held at 0.11 W/(m K).", "By the fitted force constants, the lowest optical mode at Γ is 63 cm⁻¹, moving the atoms mostly perpendicular to c, with 58% of its kinetic energy on Se and 39% on In; and the lowest mode of the waves that double the cell, at q = (1/2, 0, 1/2), is 36 cm⁻¹, with 53% of its kinetic energy on In and 46% on Se. Under 40 cm⁻¹ the fit can be off by tens of cm⁻¹, and can hide a weak instability. A mode can be low because its atoms are heavy, so these shares needn't show which atom is held most loosely.", "A separate calculation of its harmonic spectrum, by frozen waves, found no imaginary mode at its own wavevectors."]}, "run_times": {"this_property": ["Drawing of randomly displaced supercells: 1 s on 4 vCPUs (AMD EPYC).", "r²SCAN+rVV10 single point, 116 runs: from 7 s (40 atoms, 6 k-points) to 23 s (40 atoms, 16 k-points) on 16 vCPUs (AMD EPYC), summing to 24 min.", "r²SCAN+rVV10 single point, 28 runs (24 atoms): from 18 s (9 k-points) to 28 s (12 k-points) on 4 vCPUs (AMD EPYC), summing to 10 min.", "r²SCAN DFPT permittivity and Born charges with their ground state (8 atoms, 75 k-points, further k-points of its own for the field's response): 53 s on 4 vCPUs (AMD EPYC).", "phono3py and FourPhonon, phonon Boltzmann transport with three-phonon scattering and randomly sampled four-phonon processes, after a fit of force constants to given forces (8 atoms, 1,210 three-phonon q-points): 2.4 min on 16 vCPUs (Intel Xeon).", "Together these used 7.7 vCPU-hours."]}}